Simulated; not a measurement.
{"formula": "TlWOCl4", "space_group": "C2/m", "property": "refractive index and optical absorption", "method": {"name": "r²SCAN+U+rVV10 by independent particles, moved to HSE06's gap, without excitons, local fields, phonons or spin–orbit coupling", "program": "dft", "known_error": "We have no test on magnets, and in our tests on 54 other crystals with direct gaps over 1.2 eV, it missed the refractive index measured below the gap by 3% on average."}, "notes": ["Those differ slightly, which adds to the error of any difference between the runs, and can by itself fail a check.", "Spin–orbit coupling, which is left out, may change the gap and this spectrum.", "The onsets share the error of HSE06's gap. In our one test on a magnet of a 4d or 5d metal HSE06's gap was about 2 eV wider than the measured one, and in 44 magnetic insulators of 3d metals it missed by 0.7 eV on average.", "The remaining notes are on the crystal's structure and ground state.", "The magnetic orders were compared without spin–orbit coupling, which is strong on W, and can change which is lowest.", "r²SCAN+U+rVV10 can choose the wrong magnetic order, or give one to a crystal that really has none.", "A U can give moments to a compound with one d electron that really has none, as it does the metal SrVO₃, and VO₂, whose ions really pair."], "caution": "Some of these results are doubtful; see the notes after them.", "structure": {"cell": {"a": 12.139, "b": 3.777, "c": 7.54, "beta": 109.38}, "sites": [["Tl", "2a", 0, 0, 0], ["W", "2d", 0, 0.5, 0.5], ["O", "2c", 0, 0, 0.5], ["Cl", "4i", 0.3501, 0, 0.2004], ["Cl", "4i", 0.3596, 0, 0.6559]], "relaxed_in": "r²SCAN+U+rVV10 (U = 3 eV on W)", "starting_structure": "a calculated one, made by putting other elements into a structure from the Materials Project or the Crystallography Open Database and relaxing it with the learned potential PET-OMat"}, "values": {"refractive_index_at_long_wavelengths": 2.31, "electronic_permittivity": 5.34, "refractive_index_at_589_nm": 2.54, "refractive_index_at_589_nm_by_polarisation": {"perpendicular to the bc plane": 2.41, "along c": 2.59, "along b": 2.62}, "birefringence_at_long_wavelengths": 0.163, "birefringence_at_589_nm": 0.211, "abbe_number": null, "onset_of_direct_absorption_at_1_per_μm_eV": 2.32, "onset_above_band_gap_eV": 1.59, "onset_of_direct_absorption_at_10_per_μm_eV": 2.56, "direct_absorption_at_589_nm_per_μm": 0.6, "efficiency_of_an_ideal_solar_cell_0.5_μm_thick_by_direct_absorption_percent": 10.3}, "ground_state": {"method": "r²SCAN+U+rVV10", "program": "dft", "energy_above_hull_meV_per_atom": 0, "magnetic_order": "antiferromagnetic"}, "notes_on_the_results": {"notes": ["Every transition is moved down by 0.02 eV, which makes the least direct gap 0.75 eV, as in HSE06. That is also its band gap, to within 0.02 eV.", "The transition across r²SCAN+U+rVV10's least direct gap is forbidden or nearly so: its Kane energy 2|p|²/m is under 0.01 eV. The first transition at that point whose mean Kane energy is 1 eV or more lies 2.33 eV higher.", "Direct absorption that is under 1 per μm, but can still matter in a thick piece, begins at the least direct gap of 0.75 eV.", "Some polarisation reaches 1 per μm at 1.67 eV, but from 2.07 to 2.28 eV none does, and only at 2.36 eV do they all. The first polarisation lies along b and the last at 25° from c, 90° apart. In between, the strongest absorption falls back to 0.70 per μm, at 2.23 eV.", "Up to 8 eV, the mean ε₂, smoothed by 0.1 eV, has peaks of 4.4 at 3.1 eV and 6.9 at 6.7 eV.", "Light of 589 nm lies above the direct gap, so the index there is the real part of a complex one, which we haven't tested and which can change fast with the wavelength. The mean index rises by 0.3198 from 656 to 486 nm, for an Abbe number of 4.8, which doesn't count, since the crystal absorbs at or near those wavelengths.", "Sunlight (AM1.5G) offers 59.1 mA/cm² above the band gap of 0.73 eV, of which a film 500 nm thick on a mirror, with no reflection at its front, absorbs 26.0. With only the radiative loss of a perfect absorber with that gap, a film's efficiency would be 10.3%.", "In a magnet one shift for all transitions is crude, and those within an ion's own shell, which colour many such crystals, are missing. Local fields would lower the index and the absorption most for light polarised perpendicular to its layers. In our tests on four layered semiconductors, that index less the one within the layers was 0.2 to 0.6 too high, so a large birefringence may be half the real one, and a small one many times too small or of the wrong sign. With Tl, spin–orbit coupling could lower the edge by anything from almost nothing to about 1.2 eV, and no value from this spectrum is corrected for that. If p, d or f levels of Tl and W form a band edge, spin–orbit coupling mixes them, which can brighten a weak or forbidden transition, though not one that parity forbids, and can shrink the spread between polarisations.", "Where absorption is strong near so narrow a direct gap, a small error in that gap changes the index greatly, even at long wavelengths. So the index, the permittivity and any birefringence may be far off.", "A weaker band lies below the main absorption, and the onset at 1 per μm may be either's.", "The remaining notes are on the crystal's structure and ground state.", "The gap in r²SCAN+U+rVV10 may be too narrow, but a U on Mo or W can also open a gap in a crystal that is really a metal."]}, "run_times": {"this_property": ["HSE06 single point with band energies (14 atoms, 36 k-points, bands at 2 k-points, spin-polarised): 45 s on 16 vCPUs (AMD EPYC).", "PBEsol+U single point, 2 runs (14 atoms, 12 k-points, spin-polarised): 13 to 23 s each on 4 vCPUs.", "PBEsol+U search for the lowest filling of the orbitals (14 atoms, 12 k-points, spin-polarised, light settings): 42 s on 4 vCPUs (AMD EPYC).", "HSE06 single point with band energies (14 atoms, 36 k-points, bands at 2 k-points, spin-polarised): 2.3 min on 16 vCPUs (AMD EPYC).", "r²SCAN+U+rVV10 single point with independent-particle optics (14 atoms, 120 k-points, 60-point k-mesh for the optics, 132 bands, k·p interpolation between the k-points, spin-polarised): 52 s on 16 vCPUs (AMD EPYC).", "r²SCAN+U+rVV10 single point with independent-particle optics (14 atoms, 120 k-points, 1 k-point for the optics, 31 empty bands, spin-polarised): 47 s on 16 vCPUs (AMD EPYC).", "Together these used 80 vCPU-minutes."]}}